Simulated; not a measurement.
{"formula": "Ti2GeSi3", "space_group": "C222_1", "property": "pair of antisites", "of": {"defect": "Ge and Si on each other's sites", "charge": 0}, "method": {"name": "r²SCAN supercell, relaxed in a fixed cell", "program": "dft", "known_error": "It wasn't checked against measurement; in seven tests a larger cell changed it by up to 0.34 eV, and may change it by more where the two atoms aren't neighbours or leave their sites."}, "notes": ["Two nearby atoms of unlike elements, from among Ge, Si and Ti, were exchanged in a supercell of 48 atoms that repeats every 9.6 Å, and all atoms were relaxed in the fixed cell.", "An element's sites are numbered in the order in which the structure lists them."], "values": {"energy_to_exchange_two_nearby_atoms_eV": -0.03}, "structure": {"cell": {"a": 4.843, "b": 8.335, "c": 8.581}, "sites": [["Ti", "4a", 0.2472, 0, 0], ["Ti", "4b", 0, 0.751, 0.25], ["Ge", "4b", 0, 0.4146, 0.25], ["Si", "4b", 0, 0.0873, 0.25], ["Si", "8c", 0.244, 0.1638, 0.4968]], "relaxed_in": "r²SCAN", "starting_structure": "an ordered model of a disordered alloy, made by putting other elements into a structure from the Materials Project or the Crystallography Open Database and relaxing it with the learned potential PET-OMat"}, "ground_state": {"method": "r²SCAN", "program": "dft", "energy_above_hull_meV_per_atom": 65, "magnetic_order": "none"}, "notes_on_the_results": {"notes": ["The cheapest pair is Ge–Si2 (2.59 Å), whose exchange takes −0.03 eV. Since that is below zero, the crystal is lower with some atoms exchanged than in this order.", "The mean distance to the atoms that were nearest to each site goes from 2.70 to 2.68 Å with Si on Ge's site (5 Ti, 4 Si and 1 Ge, which end at 2.51 to 2.80 Å) and from 2.64 to 2.67 Å with Ge on Si2's site (4 Ti and 3 Si, which end at 2.57 to 2.82 Å).", "A learned potential (PET-OMat) gave DFT its first guesses, and found no other low minimum by pushing the atoms around this pair, leaving aside any in which it goes back. Also relaxed: Ge–Si1 (2.82 Å), 0.02 eV higher; Ge–Si1 (2.73 Å), 0.02 eV higher. Further pairs were relaxed only with that potential, which puts Si1–Ti1 (2.56 Å), Si2–Ti2 (2.56 Å), Si2–Ti1 (2.80 Å) and 8 more higher, though it can misrank them."]}, "run_times": {"this_property": ["The learned potential PET-OMat, relaxations of a supercell with an antisite pair (48 atoms, 14 defect positions): 21 s on 16 vCPUs (Intel Xeon).", "r²SCAN relaxation in a fixed cell, 4 runs (48 atoms, 3×3×3 k-mesh, 4 steps): 32 to 44 s each on 16 vCPUs (AMD EPYC), summing to 2.5 min.", "r²SCAN single point, 10 runs: from 13 s (12 atoms, 864 k-points) to 3.4 min (48 atoms, 6×6×6 k-mesh) on 16 vCPUs (AMD EPYC), summing to 14 min.", "r²SCAN single point (12 atoms, 108 k-points): 13 s on 4 vCPUs (AMD EPYC).", "Together these used 4.6 vCPU-hours.", "Its runs, timed or not, include those on the perfect crystal."]}}